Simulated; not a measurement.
{"formula": "MoCrGa", "space_group": "I4mm", "property": "Bader charges", "method": {"name": "r²SCAN, with Bader's analysis of the density", "program": "our DFT code", "known_error": "In our tests on over 100 crystals, our DFT code's and VASP's mean charges of an element differed by 0.01 e in the median, and by about 0.3 e at most, in perchlorates, where our DFT code's match a calculation with all the electrons."}, "notes": ["A Bader charge is not an oxidation state: in a salt it's usually smaller, and in an alloy it also counts how the atoms share the space.", "Our own script averages the atoms' charges, and gives any maximum of the density on a bond between two like atoms of a non-metal or metalloid to those atoms.", "Electrons between the atoms, as in an electride, count as an atom's unless the density has a maximum there.", "The remaining notes are on the crystal's structure and ground state.", "r²SCAN puts the magnetic metals Cr, Fe and Co too low in energy beside many of their compounds, so one that has been made can seem unstable, most of all where that element is among its competing phases.", "r²SCAN can give a metal moments that are too large, or that the real one lacks, and can choose the wrong order."], "values": {"mean_charges_e": {"Mo": -0.13, "Cr": 0.39, "Ga": -0.26}, "mean_basin_volumes_Å3": {"Mo": 16.6, "Cr": 11.6, "Ga": 14.6}}, "structure": {"cell": {"a": 3.145, "c": 8.64}, "sites": [["Mo", "2a", 0, 0, 0], ["Cr", "2a", 0, 0, 0.35], ["Ga", "2a", 0, 0, 0.6787]], "relaxed_in": "r²SCAN", "starting_structure": "a calculated one from the Alexandria database"}, "ground_state": {"method": "r²SCAN", "program": "our DFT code", "energy_above_hull_meV_per_atom": 142, "magnetic_order": "antiferromagnetic"}, "run_times": {"this_property": ["Our DFT code, r²SCAN single point with Bader charges (6 atoms, 968 k-points, spin-polarised): 64 s on 4 vCPUs (Intel Xeon)."]}}